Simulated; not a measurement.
{"formula": "RbIrH2Cl8", "space_group": "P-1", "property": "electric field gradients and quadrupole couplings", "method": {"name": "r²SCAN+rVV10", "program": "dft", "known_error": "These runs use the DFT code's usual PAW data, as the ground state did."}, "notes": ["The gradients are for atoms at rest. Vzz is the tensor's principal value of largest size. A coupling is the size of eQVzz/h, for the isotope's tabulated quadrupole moment Q (Stone, IAEA, INDC(NDS)-0833, 2021). A site's number counts its element's sites in the structure's order.", "Spin–orbit coupling is left out, which can move the gradients at and beside Ir. In our tests it moved some heavy elements' by next to nothing, and Bi's in Bi₂Se₃ by over half.", "The gradients are those of the magnetic state, whose order, uneven filling of the orbitals or slight distortion can give a site a gradient or an asymmetry that the structure's symmetry forbids. Where it makes a site's atoms differ, the largest is given. An NQR line leaves out the hyperfine field of that order, which would split it.", "Our tests had no ²H.", "The gradient at Ir depends on how its open d shell is filled, which spin–orbit coupling, left out here, can change. In our tests on four salts of Fe with nearly degenerate d orbitals, the splittings were mostly 1.6 to 3 times too large.", "The remaining notes are on the crystal's structure and ground state.", "The ground state's two gaps alone don't show whether spin–orbit coupling has inverted the bands.", "Without a U, the gap in r²SCAN+rVV10 of a compound with moments on an open d shell can be several times too narrow.", "The magnetic orders were compared without spin–orbit coupling, which is strong on Ir, and can change which is lowest.", "r²SCAN+rVV10 can choose the wrong magnetic order, or give one to a crystal that really has none."], "caution": "The crystal's structure or ground state is in some doubt; see the notes after the results.", "values": {"sites": {"Rb": {"Vzz_1e21_V_per_m2": 0.51, "asymmetry": 0.27, "isotope": "87Rb", "quadrupole_coupling_size_MHz": 1.64, "highest_NQR_line_MHz": 0.828}, "Ir": {"Vzz_1e21_V_per_m2": 22.5, "asymmetry": 0.25, "Vzz_axis": "towards a neighbouring Cl", "isotope": "191Ir", "quadrupole_coupling_size_MHz": 444, "highest_NQR_line_MHz": 224}, "H": {"Vzz_1e21_V_per_m2": 1.91, "asymmetry": 0.02, "isotope": "2H", "quadrupole_coupling_size_MHz": 0.132, "highest_NQR_line_MHz": 0.1}, "Cl1": {"Vzz_1e21_V_per_m2": 18.3, "asymmetry": 0.07, "isotope": "35Cl", "quadrupole_coupling_size_MHz": 36.2, "highest_NQR_line_MHz": 18.1}, "Cl2": {"Vzz_1e21_V_per_m2": 27.7, "asymmetry": 0.08, "isotope": "35Cl", "quadrupole_coupling_size_MHz": 54.6, "highest_NQR_line_MHz": 27.4}, "Cl3": {"Vzz_1e21_V_per_m2": 22.2, "asymmetry": 0.29, "isotope": "35Cl", "quadrupole_coupling_size_MHz": 43.9, "highest_NQR_line_MHz": 22.3}, "Cl4": {"Vzz_1e21_V_per_m2": 23.6, "asymmetry": 0.27, "isotope": "35Cl", "quadrupole_coupling_size_MHz": 46.7, "highest_NQR_line_MHz": 23.6}}}, "structure": {"cell": {"a": 5.92, "b": 6.186, "c": 7.757, "alpha": 83.9, "beta": 77.21, "gamma": 79.31}, "sites": [["Rb", "1a", 0, 0, 0], ["Ir", "1f", 0.5, 0, 0.5], ["H", "2i", 0.3778, 0.4121, 0.1977], ["Cl", "2i", 0.1333, 0.1991, 0.5445], ["Cl", "2i", 0.2062, 0.456, 0.1102], ["Cl", "2i", 0.3522, 0.6954, 0.6544], ["Cl", "2i", 0.4531, 0.8888, 0.2351]], "relaxed_in": "r²SCAN+rVV10", "starting_structure": "a calculated one from the Alexandria database"}, "ground_state": {"method": "r²SCAN+rVV10", "program": "dft", "energy_above_hull_meV_per_atom": 19, "magnetic_order": "antiferromagnetic"}, "notes_on_the_results": {"notes": ["By Löwdin's projections in the DFT code, Ir's d orbitals hold 7.22 electrons, and dxy + dx²−y² − (dxz + dyz)/2 − dz² is +0.40, with z along the axis of Vzz. These counts move charge from anions to cations, so they compare only between sites with like neighbours, and to about 0.03 electron. A positive imbalance makes Vzz more positive, but uneven p orbitals, which aren't counted, often outweigh it.", "The gradient at Ir is less sure than the known error says.", "The remaining notes are on the crystal's structure and ground state.", "By the formula's charges, its Ir has four 5d electrons, and in an octahedron spin–orbit coupling usually leaves such an ion with no moment (J = 0). So the real crystal may well have no moments on Ir, and no order of them. In our tests K₂OsBr₆ and Ba₂YIrO₆ kept their moments even with the coupling, though both are really non-magnetic (Warzanowski et al., doi:10.1103/PhysRevB.108.125120, 2023; and Hammerath et al., arXiv:1707.06027, 2017)."]}, "run_times": {"this_property": ["r²SCAN+rVV10 single point with electric field gradients (24 atoms, 168 k-points, spin-polarised): 71 s on 16 vCPUs (Intel Xeon).", "r²SCAN+rVV10 single point (24 atoms, 168 k-points, spin-polarised): 2.5 min on 16 vCPUs (Intel Xeon).", "Together these used 59 vCPU-minutes."]}}